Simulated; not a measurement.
{"formula": "CaErAgTe3", "space_group": "P2_1/m", "property": "refractive index and optical absorption", "method": {"name": "r²SCAN+rVV10 by independent particles, moved to HSE06's gap, without excitons, local fields, phonons or spin–orbit coupling", "program": "our DFT code", "known_error": "We have no test with 4f electrons held in the core, and in our tests on 54 other crystals with direct gaps over 1.2 eV, it missed the refractive index measured below the gap by 3% on average."}, "notes": ["If p, d or f levels of Te form a band edge, spin–orbit coupling mixes them, which can brighten a weak or forbidden transition, though not one that parity forbids, and can shrink the spread between polarisations. The 4f electrons of Er are held in the core, so every transition from or to them is missing, and the real crystal can absorb light below these onsets.", "The onsets share the error of HSE06's gap. In our tests on 80 compounds of Cu or Ag, HSE06 missed the measured gap by 0.35 eV on average, and was usually too narrow.", "Coordinates of k are in the reciprocal axes of the conventional cell.", "The remaining notes are on the crystal's structure and ground state.", "Er is calculated as trivalent, with its 4f electrons held in the core, so their moment and levels are left out. Its PAW file is pslibrary's, regenerated with an added f projector that was set by agreement with VASP.", "r²SCAN+rVV10 puts Cu's and Ag's filled d levels too high, so such a compound's gap is typically 0.6 to 1.1 eV too narrow, and can close.", "With spin–orbit coupling a gap in r²SCAN+rVV10 is usually too narrow, so it needn't be nearer the real one than the gap without.", "The ground state's values with spin–orbit coupling are our DFT code's without it, plus the changes that VASP finds in r²SCAN, since our DFT code can't add it with our PAW files that hold 4f electrons in the core."], "caution": "Some of these results are doubtful; see the notes after them.", "structure": {"cell": {"a": 8.381, "b": 4.267, "c": 10.095, "beta": 103.67}, "sites": [["Ag", "2e", 0.0832, 0.25, 0.0836], ["Ca", "2e", 0.2119, 0.25, 0.7748], ["Er", "2e", 0.6816, 0.25, 0.6708], ["Te", "2e", 0.0721, 0.25, 0.3569], ["Te", "2e", 0.5821, 0.25, 0.3546], ["Te", "2e", 0.7186, 0.25, 0.9773]], "relaxed_in": "r²SCAN+rVV10", "starting_structure": "a calculated one from the Alexandria database"}, "values": {"refractive_index_at_long_wavelengths": 2.9, "electronic_permittivity": 8.42, "refractive_index_at_589_nm": 3.35, "refractive_index_at_589_nm_by_polarisation": {"at 7° from c": 3.24, "along b": 3.37, "nearly perpendicular to the bc plane": 3.44}, "birefringence_at_long_wavelengths": 0.066, "birefringence_at_589_nm": 0.194, "abbe_number": null, "onset_of_direct_absorption_at_1_per_μm_eV": 1.78, "onset_above_band_gap_eV": 0.62, "onset_of_direct_absorption_at_10_per_μm_eV": 2.72, "direct_absorption_at_589_nm_per_μm": 1.9, "efficiency_of_an_ideal_solar_cell_0.5_μm_thick_by_direct_absorption_percent": 18.3}, "ground_state": {"method": "r²SCAN+rVV10", "program": "our DFT code", "energy_above_hull_meV_per_atom": 5, "magnetic_order_without_4f_moments": "none"}, "notes_on_the_results": {"notes": ["Every transition is moved up by 0.36 eV, which makes the least direct gap 1.28 eV, as in HSE06. The band gap in HSE06 is 1.16 eV, and without phonons nothing is absorbed between the two.", "The transition across r²SCAN+rVV10's least direct gap, at a point near k = (0.01, 0, 0.33), is weak: its Kane energy 2|p|²/m is 0.06 eV, as a mean over polarisations. The first transition at that point whose mean Kane energy is 1 eV or more lies 0.96 eV higher.", "Direct absorption that is under 1 per μm, but can still matter in a thick piece, begins at the least direct gap of 1.28 eV.", "Some polarisation reaches 1 per μm at 1.50 eV, and at 2.23 eV all of them do, a spread of 0.73 eV. The first polarisation lies along b and the last at 4° from c, 90° apart.", "Up to 8 eV, the mean ε₂, smoothed by 0.1 eV, has a peak of 13 at 3.5 eV.", "Light of 589 nm lies above the direct gap, so the index there is the real part of a complex one, which we haven't tested and which can change fast with the wavelength. The mean index rises by 0.3800 from 656 to 486 nm, for an Abbe number of 6.2, which doesn't count, since the crystal absorbs at or near those wavelengths.", "Sunlight (AM1.5G) offers 41.8 mA/cm² above the band gap of 1.16 eV, of which a film 500 nm thick on a mirror, with no reflection at its front, absorbs 23.3 by direct transitions. With only the radiative loss of a perfect absorber with that gap, a film's efficiency would be 18.3%.", "Spin–orbit coupling, which is left out, narrows the least direct gap by an estimated 0.11 eV, and may move the onsets by as much.", "The remaining notes are on the crystal's structure and ground state.", "The ground state's band edges weren't searched for again with spin–orbit coupling, so its gap with that may be too wide."]}, "run_times": {"this_property": ["Our DFT code, HSE06 single point with band energies (12 atoms, 48 k-points, bands at 3 k-points): 5.5 min on 16 vCPUs (Intel Xeon).", "Our DFT code, HSE06 single point (12 atoms, 48 k-points): 3.1 min on 16 vCPUs (Intel Xeon).", "Our DFT code, r²SCAN+rVV10 single point with independent-particle optics (12 atoms, 96 k-points, 48-point k-mesh for the optics, 170 bands, k·p interpolation between the k-points): 45 s on 16 vCPUs (Intel Xeon).", "Our DFT code, r²SCAN+rVV10 single point with independent-particle optics (12 atoms, 96 k-points, 1 k-point for the optics, 40 empty bands): 11 s on 16 vCPUs (AMD EPYC).", "Together these used 2.5 vCPU-hours."]}}